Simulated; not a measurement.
{"formula": "SrMg2S3", "space_group": "P-3m1", "property": "point defect", "of": {"defect": "Mg vacancy"}, "method": {"name": "HSE06 supercell at one k-point, with the atoms held where r²SCAN left them after a search in PBEsol, and corrected for its size", "program": "VASP 6.6.1, with our DFT code for the band gap and the permittivities, and pydefect 0.10.1 for the correction", "known_error": "This sort of defect wasn't checked systematically, but donors' levels deeper than 0.1 eV were 0.3 eV from measured ones on average, and anion vacancies' 0.5 eV; it binds localised holes less deeply than our study in r²SCAN, by up to 2 eV in the widest gaps."}, "notes": ["Charges from +4 to −2 were calculated, in a supercell of 54 atoms whose images lie 11.6 Å apart. There, at one mean-value k-point, away from Γ, VASP relaxed 47 defect structures with PBEsol, and then, with r²SCAN, the best at each charge that the defect held. A relaxation stops, often at its first step in the second functional, once it is predicted to gain under 4 meV more in the first or 8 meV in the second, and that gain is counted. One that runs out of steps may have up to 50 meV left. The size correction (after Kumagai and Oba) uses a static permittivity of 13.7 to 15.2 by axis.", "The remaining notes are on the crystal's structure and ground state.", "The gap in r²SCAN is typically 20 to 30% too narrow, by our tests."], "caution": "Some of these results are doubtful; see the notes after them.", "values": {"host_band_gap_eV": 3.54, "stable_charges": null, "transition_levels": [{"charges": "+4/+2", "above_valence_band_eV": null, "below_conduction_band_eV": null}, {"charges": "+2/-2", "above_valence_band_eV": null, "below_conduction_band_eV": null}]}, "structure": {"cell": {"a": 3.875, "c": 9.542}, "sites": [["Sr", "1a", 0, 0, 0], ["Mg", "2d", "1/3", "2/3", 0.3461], ["S", "1b", 0, 0, 0.5], ["S", "2d", "1/3", "2/3", 0.8029]], "relaxed_in": "r²SCAN", "starting_structure": "a calculated one from the Open Quantum Materials Database"}, "ground_state": {"method": "r²SCAN", "program": "our DFT code", "energy_above_hull_meV_per_atom": 76, "magnetic_order": "none"}, "notes_on_the_results": {"notes": ["VASP then ran HSE06 on seven of the defect's structures and on the perfect cell, with the atoms held. Those are the states that were stable in r²SCAN or might become so, and the hybrid hasn't tested any other charge. The valence-band top is the perfect cell's highest level, moved by r²SCAN's step from its k-point to the true top, and the gap of 3.5 eV is HSE06's by our DFT code.", "As the Fermi level rises through the gap, the defect's charge seems to go from +4 to +2, then −2. (+4/+2) isn't settled, and came out 0.19 eV above the valence-band top and 3.34 eV below the conduction-band bottom. It takes more than one electron at once (negative U), and there the charge +3 lies 0.12 eV higher. (+2/−2) isn't settled: at a charge of −1, the study in r²SCAN, with self-interaction taken out, traps its hole, and the hybrid binds it less than that study does, and by under 0.6 eV if at all, on a structure from that study. Whatever that state's energy, the charges 0 and −2 cross 0.88 eV above the valence-band top and 2.65 eV below the conduction-band bottom. The charge of +2 may not be stable at all, since the state at a charge of −1 may lie lower.", "Counting from the valence-band top, the study from r²SCAN's energies, in the same gap, has (+4/+2) at 0.19 eV; (+2/−1) at 0.84 eV; (−1/−2) at 0.96 eV. That study's energy at a charge of −1 isn't plain r²SCAN's, whose self-interaction tends to spread a carrier. The trapped hole's energy is taken from its orbital, as calculated in the same structure without that carrier.", "At a charge of −2, its 6 nearest S (at first 2.65 to 2.68 Å away) move about 0.15 Å outwards. At a charge of +2, one S atom nearby moves 2.3 Å, into the empty site, and then has 2 S at 2.10 Å. At a charge of +4, one S atom nearby moves 3.1 Å, into the empty site, and then has 3 S at 2.10 Å.", "With self-interaction taken out, the study in r²SCAN traps a hole 0.96 eV from the valence-band top, at a charge of −1. Methods can differ by half an eV or more on such a carrier, even on one structure.", "At a charge of 0 or above, the vacancy's holes can bond the anions around it in many ways. So further starting structures brought those anions together, or moved one towards the empty site. The most promising new structures, if any, were also relaxed in r²SCAN, and count where it finds them clearly lower. A still lower one isn't ruled out. That near the valence-band top, and at so high a charge, (+4/+2) may not lie in the gap at all, given the error of the correction for the cell's size.", "These further numbers aren't settled. A state at a charge of −1 isn't counted, since a carrier is bound less than in r²SCAN with its self-interaction taken out. If it is counted, then by HSE06's own states, at +4, +3, +2, +1, 0, −1 and −2, the metastable (−1/−2) lies 0.52 eV above the valence-band top, and (+2/−2) lies 0.90 eV above the valence-band top.", "At a charge of +4 it has in effect become S on Mg's site beside a vacancy of S. No barrier to that change was calculated, so a plain vacancy may persist, with other levels. Only the nearest neighbours are listed, so longer bonds may be left out.", "The study in r²SCAN has these doubts, which the hybrid hasn't tested. With the Fermi level at the conduction-band bottom, Sr on Mg's site and a distant vacancy of Sr together cost 0.7 eV less, so there this vacancy may turn into such a pair.", "HSE06 often makes so wide a gap too narrow, by a few tenths of an eV or, in the widest, by over 2 eV, so levels may lie further from one edge or both than is given, and one just inside the true gap may be missed."]}, "run_times": {"this_property": ["Our DFT code, r²SCAN single point (6 atoms, 72 k-points): 7 s on 4 vCPUs (Intel Xeon).", "Our DFT code, HSE06 single point with band energies (6 atoms, 50 k-points, bands at 2 k-points): 9 s on 16 vCPUs (AMD EPYC).", "Our DFT code, r²SCAN single point with band energies (6 atoms, 144 k-points, bands at 4 k-points): 8 s on 4 vCPUs (Intel Xeon).", "Our DFT code, r²SCAN DFPT Γ-point phonons, permittivity and Born charges with their ground state (6 atoms, 72 k-points, further k-points of its own for the field's response): 21 s on 4 vCPUs (Intel Xeon).", "pydefect, finite-size charge corrections, 57 runs: 1 to 4 s each on 4 vCPUs, summing to 2.5 min.", "Its runs, timed or not, include those on the perfect crystal, and the semilocal search for the defect's structures."]}}